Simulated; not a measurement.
{"property": "adsorption energy", "adsorbate": "NH3", "adsorbate_name": "ammonia", "adsorbate_formula": "H3N", "surface": "bare β-Ga₂O₃(010)", "series": ["Adsorption of the hydrides of C, N, O and F on bare β-Ga₂O₃(010), changing the element", "Adsorption of the hydrides of group 15 on bare β-Ga₂O₃(010), changing the element", "Adsorption of NHx on bare β-Ga₂O₃(010), changing the number of H", "Adsorption of NH3 on bare oxides, changing the oxide", "Adsorption of NH3 on β-Ga₂O₃(010), changing how the surface is ended"], "definition": "The energy of the slab with one adsorbate, less those of the relaxed clean slab and the free adsorbate, so that a negative one means binding. It has no zero-point, thermal or spin–orbit term.", "method": "Plane-wave PAW DFT, with a dipole correction and Gaussian smearing of 0.01 eV, extrapolated to none. r²SCAN+rVV10 relaxed the slabs at a cutoff of 570 eV with the Γ point. rev-vdW-DF2, RPBE-D3, HSE06-D3 and ωB97M-V are self-consistent single points on those structures, at 510 eV (570 for ωB97M-V). D3 is the dftd3 library's, with zero damping for RPBE and Becke–Johnson damping for HSE06. The free adsorbate is in a box, at Γ. The DFT code's cutoffs are the middle of a smooth edge, and its single points have its search for lower electronic states. The slab's runs have no spin, and that with the adsorbate was tested for a magnetic state.", "slab": "The slab was cut from the bulk crystal, with 6 planes, of which the lowest 2 are held. Its back is bare and relaxed. Its cell has 48 Ga and 72 O, and one adsorbate on one side, which is 0.73 per nm².", "search": "The learned potential PET-MAD with D3 proposed poses from 80 starts and 48 further moves. DFT took a few steps in 5 trials, and went on to relax 2. The search was for the whole molecule, and didn't look for its reactions, whose products may lie much lower. Starts were put in contact, so a barrier may lie between the gas and a structure here.", "known_errors": "Against 25 measured energies of small molecules on bare MgO, TiO₂ and ZnO, r²SCAN+rVV10 passed our check. It missed them by 0.12 eV on average (20% of their mean), always binding too strongly, and changes between like cases by 0.08 eV (23%). The other methods' errors in the energies were 9% in rev-vdW-DF2, 17% in RPBE-D3, 24% in HSE06-D3 and 19% in ωB97M-V. In 76 adsorptions of molecules on silicon and, less often, its oxide and nitride, mostly weak ones, the mean differences from our values corrected to CCSD(T) were 8% (0.05 eV) for r²SCAN+rVV10, 10% for rev-vdW-DF2, 12% for ωB97M-V, 15% for RPBE-D3 and 17% for HSE06-D3. In 70 random cases, two searches that were at least as thorough as this one differed by over 0.05 eV in five (by up to 1.2 eV, or about 50%), and in a sixth only one of them found a minimum with the molecule whole. So a lower structure is missed in a few per cent or more. In 25 cases, 1.3 to 2 times the area moved the energy by 0.02 eV on average (1%), and 0.19 at most. In 27 cases on nine crystalline faces, a slab half as thick again moved it by 0.01 eV on average (1%) and 0.08 at most, but on rutile TiO₂(110) the thickness moved it by up to 0.3 eV (12%).", "notes": ["The energies here count from a higher, metastable form."], "adsorption_energy_eV": {"r²SCAN+rVV10": -2.01, "rev-vdW-DF2": -1.82, "RPBE-D3": -1.67, "HSE06-D3": -1.96, "ωB97M-V": -1.96}, "agreement": "The 5 functionals agree on the sign. They span 0.34 eV, or 17% of r²SCAN+rVV10's value.", "log10_of_the_desorption_rate_per_s": {"about": "Only an estimate, which takes the binding energy for the barrier. Its prefactor of 1e15 per second is assumed, and could be off by two or three powers of ten. Each 0.1 eV of error in the energy is about another, and r²SCAN+rVV10 mostly binds too strongly, so the true rate is probably higher, and may lie outside the range. A reaction may come first.", "150 °C": {"r²SCAN+rVV10": -9, "range_over_the_functionals": [-9, -5]}, "300 °C": {"r²SCAN+rVV10": -3, "range_over_the_functionals": [-3, 0]}}, "in_r²SCAN+rVV10": {"geometry": {"about": "A bond here is a distance within 0.4 Å of the sum of two covalent radii, or 0.3 Å with H.", "binding": "Its N is bonded to 1 Ga of the surface. It donates 1 hydrogen bond.", "bonds_to_the_surface": {"adsorbate N (which had bonds to 3 H) to surface Ga (which had bonds to 3 O)": {"ang": [2.0], "bond_index_ICOBI": [0.52]}}, "hydrogen_bonds_ang": [{"adsorbate N–H···O": 1.8}], "height_of_its_lowest_N_over_the_outermost_O_ang": 1.5, "its_most_changed_bonds_free_and_adsorbed_ang": {"N–H": [[1.013, 1.042], [1.013, 1.015], [1.013, 1.014]]}, "angles_free_and_adsorbed_deg": {"at its bonded N": [[106.4, 106.5, 106.5], [108.5, 109.1, 109.2]]}, "largest_move_in_the_slab_but_for_H_ang": {"Ga": 0.38}, "shortest_distance_to_its_periodic_images_ang": 10.13}, "parts_of_the_energy_eV": {"straining_the_slab": 0.37, "straining_the_adsorbate": 0.03, "joining_the_two_in_those_shapes": -2.41}, "rVV10's_term_within_the_whole_eV": -0.14, "bader_charges_e": {"net_on_the_adsorbate's_atoms": 0.15, "at_its_closest_bonds_before_and_after": {"adsorbate N (which had bonds to 3 H)": [-1.05, -1.19], "surface Ga (which had bonds to 3 O)": [1.85, 1.9]}}, "dipole_of_the_free_adsorbate_debye": 1.5, "shift_of_the_vacuum_level_on_adsorption_eV": -0.71, "vibrations": {"about": "Harmonic and unscaled. The slab is fixed but for atoms bonded to the adsorbate (unless 6.5 or more times as heavy as their partner), so some modes are partly the slab's. The zero-point change is with all of it fixed. The adsorbed list has only modes with over 12% of their kinetic energy on the adsorbate. Modes against the surface are rough, and those under 100 cm⁻¹ aren't listed.", "free_per_cm": [3594, 3594, 3467, 1668, 1667, 1039], "adsorbed_per_cm": [3576, 3498, 3042, 1659, 1613, 1292, 796, 706, 451, 290, 277, 198, 169, 140], "change_of_zero_point_energy_on_adsorption_eV": 0.13}, "structure": {"about": "In Å, from the slab's nearest atom, with z along the outward normal.", "cell_ang": [[11.595, 0.0, 0.0], [-2.913, 11.854, 0.0], [0.0, 0.0, 25.0]], "adsorbate": ["N -1.35 1.92 1.47", "H -0.91 1.04 1.15", "H -0.79 2.32 2.22", "H -2.27 1.72 1.84"], "nearest_atoms_of_the_slab": ["O 0.00 0.00 0.00", "Ga -1.26 3.13 -0.12", "O -2.63 -0.38 0.02", "Ga -1.11 0.06 -1.53", "O -1.34 1.97 -1.58", "O 0.32 3.92 -0.03", "Ga 1.63 0.43 -0.43", "O -2.75 4.20 -0.10", "Ga -4.19 0.39 -0.44", "O -4.02 1.83 -1.58", "O 1.75 1.85 -1.58"]}}, "orbital_levels_from_the_vacuum_eV": {"about": "A thin slab's edges differ from a thick crystal's, and may be those of either face. An empty level within 1.2 eV of the vacuum is left out.", "r²SCAN+rVV10": {"clean_slab_over_the_whole_zone": {"highest_filled": -6.41, "lowest_empty": -4.49}, "free_adsorbate": {"highest_filled": -6.49}, "with_the_adsorbate_on_the_mesh": {"highest_filled": -5.71, "lowest_empty": -3.77, "shares_of_those_on_the_adsorbate": [0.0, 0.01]}}, "HSE06": {"clean_slab_over_the_whole_zone": {"highest_filled": -7.19, "lowest_empty": -4.08}, "free_adsorbate": {"highest_filled": -7.36}, "with_the_adsorbate_on_the_mesh": {"highest_filled": -6.49, "lowest_empty": -3.37, "shares_of_those_on_the_adsorbate": [0.0, 0.01]}}}, "runs_below": "They are those on the slab with its adsorbate, and any that ran out of memory. The references' had like inputs, and are left out with their warnings. The first steps were stopped after six on purpose, which the DFT code can call a failure.", "run_times": ["search for poses with the learned potential PET-MAD-S 1.6.0 and D3 (124 atoms): 1,340 s on 16 vCPUs (AMD EPYC).", "r²SCAN+rVV10 first steps from several poses in the DFT code, 2 runs (124 atoms): 115 to 392 s each on 8 vCPUs (AMD EPYC).", "r²SCAN+rVV10 relaxation, 2 runs (124 atoms): 59 to 76 s each on 8 vCPUs (AMD EPYC, Intel Xeon).", "r²SCAN+rVV10 forces at displaced structures, for vibrations, in the DFT code (124 atoms): 895 s on 8 vCPUs (AMD EPYC).", "r²SCAN+rVV10 single point, 2 runs (124 atoms): 139 to 262 s each on 8 vCPUs (AMD EPYC, Intel Xeon).", "rev-vdW-DF2 and RPBE single points (124 atoms): 53 s on 8 vCPUs (AMD EPYC).", "HSE06 single point (124 atoms): 19 s on one H200.", "ωB97M-V single point (124 atoms): 22 s on one H200."]}